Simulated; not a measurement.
{"formula": "YCuAuGa2", "space_group": "P4/nmm", "property": "Mössbauer parameters", "of": {"nucleus": "197Au"}, "method": {"name": "r²SCAN", "program": "dft", "known_error": "Those of linear gold(I) were 11 to 38% too small, and those of square-planar gold(III) up to 1.9 mm/s off, most of all where the measured one is near zero."}, "notes": ["Spin–orbit coupling is left out, which can move the gradients at and beside Au. In our tests it moved some heavy elements' by next to nothing, and Bi's in Bi₂Se₃ by over half.", "The line was fitted to shifts from −1.47 to +2.45 mm/s, so one outside that range may be further off."], "structure": {"origin_choice": 2, "cell": {"a": 4.216, "c": 10.147}, "sites": [["Y", "2c", 0.25, 0.25, 0.2591], ["Cu", "2c", 0.25, 0.25, 0.6213], ["Au", "2a", 0.75, 0.25, 0], ["Ga", "2b", 0.75, 0.25, 0.5], ["Ga", "2c", 0.25, 0.25, 0.8501]], "relaxed_in": "r²SCAN", "starting_structure": "a calculated one from the Open Quantum Materials Database"}, "values": {"sites": {"Au": {"isomer_shift_mm_per_s": null, "quadrupole_splitting_mm_per_s": -0.77, "Vzz_1e21_V_per_m2": -7.23, "asymmetry": 0, "Vzz_axis": "along c"}}}, "ground_state": {"method": "r²SCAN", "program": "dft", "energy_above_hull_meV_per_atom": 38, "magnetic_order": "none"}, "notes_on_the_results": {"notes": ["The parameters are for atoms at rest. Velocities are for the γ ray of 77.3 keV. The splitting has the sign of eQVzz, for the ground level's tabulated quadrupole moment Q of +547 mb (Stone, IAEA, INDC(NDS)-0833, 2021).", "At Au the isomer shift comes out as +2.84 mm/s.", "By Löwdin's projections in the DFT code, Au's d orbitals hold 9.59 electrons, and dxy + dx²−y² − (dxz + dyz)/2 − dz² is +0.03, with z along the axis of Vzz. These counts move charge from anions to cations, so they compare only between sites with like neighbours, and to about 0.03 electron. A positive imbalance makes Vzz more positive, but uneven p orbitals, which aren't counted, often outweigh it.", "The isomer shift is against a source in Pt, from the density at the nucleus by a straight line that is fitted to the measured shifts of 12 sites. It misses those by nearly a fifth of their range, so the shift isn't given as a value."]}, "run_times": {"this_property": ["r²SCAN single point with electric field gradients (10 atoms, 2,250 k-points): 3.1 min on 4 vCPUs (Intel Xeon).", "r²SCAN single point with electric field gradients on a coarser k-mesh as a check (10 atoms, 1,024 k-points): 38 s on 4 vCPUs (Intel Xeon).", "r²SCAN single point (10 atoms, 486 k-points): 30 s on 4 vCPUs (AMD EPYC).", "Together these used 17 vCPU-minutes."]}}